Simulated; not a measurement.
{"formula": "SrCO3", "space_group": "Pnma", "property": "relaxed structure and ground state", "method": {"name": "r²SCAN+rVV10", "program": "dft", "in_general": "The crystal is relaxed with density functional theory in a plane-wave PAW code, using r²SCAN+rVV10, with spin. That is r²SCAN, a meta-GGA functional, with the nonlocal rVV10 term for dispersion forces. DFT starts from a learned potential's guess (PET-MAD or PET-OMat) where that lies near the starting structure, and from the starting structure too where the guess goes far. A few collinear magnetic orders are tried wherever a moment survives, and the relaxation keeps the starting symmetry unless such an order lowers it. All this is at 0 K, for perfectly ordered crystals, without zero-point energy, spin–orbit coupling or a Hubbard U."}, "values": {"volume_Å3_per_atom": 12.67, "density_g_per_cm3": 3.87, "formation_energy_eV_per_atom": -2.512, "cohesive_energy_eV_per_atom": 6.15, "band_gap_eV": 5.09, "least_direct_gap_eV": 5.11, "magnetic_order": "none"}, "structure": {"cell": {"a": 5.915, "b": 5.099, "c": 8.399}, "sites": [["Sr", "4c", 0.2431, 0.25, 0.0836], ["C", "4c", 0.0894, 0.25, 0.7413], ["O", "4c", 0.0995, 0.25, 0.5884], ["O", "8d", 0.0897, 0.0315, 0.8184]], "relaxed_in": "r²SCAN+rVV10", "starting_structure": "a measured one from the Crystallography Open Database", "before_relaxation": {"space_group": "Pnma", "cell": {"a": 6.02, "b": 5.093, "c": 8.376}, "sites": [["Sr", "4c", 0.2417, 0.25, 0.0841], ["C", "4c", 0.08, 0.25, 0.742], ["O", "4c", 0.095, 0.25, 0.587], ["O", "8d", 0.088, 0.031, 0.819]]}}, "measured": ["Measured at an unlisted temperature: a = 6.020 Å, b = 5.093 Å and c = 8.376 Å (Pannhorst and Löhn, Zeitschrift für Kristallographie 131, 455, 1970; COD 9008198). The relaxed volume is 1.4% smaller. In the measured cell, the relaxed fractional coordinates put every atom within 0.06 Å of its measured place."], "notes_on_the_results": {"notes": ["Relaxed SrCO₃: space group Pnma, 20 atoms in the primitive cell, 12.67 Å³ per atom, 3.87 g/cm³", "Neighbours: Sr has 9 O at 2.56 to 2.71 Å. C has 3 O at 1.29 Å. O1 has 1 C at 1.29 Å and 3 Sr (1 at 2.56 and 2 at 2.71 Å). O2 has 1 C at 1.29 Å and 3 Sr (1 at 2.57, 1 at 2.63 and 1 at 2.65 Å). The shortest Sr–C distance is 3.02 Å.", "Formation energy: −2.512 eV per atom, from fcc Sr (space group Fm-3m, ferromagnetic in r²SCAN+rVV10, unlike the real metal; the moments lower it by about 8 meV per atom), graphite (space group P6_3/mmc) and O₂ molecules.", "Magnetism: no moments survive from a start with parallel spins.", "Band gap (r²SCAN+rVV10): 5.09 eV, indirect, from the zone-boundary point k = (0.5, 0, 0) to Γ. The least direct gap is 5.11 eV, at Γ. Here k is in the reciprocal axes of the conventional cell."]}, "run_times": {"this_calculation": ["r²SCAN+rVV10 single point (20 atoms, 36 k-points, spin-polarised): 27 s on 4 vCPUs (AMD EPYC).", "r²SCAN+rVV10 single point (20 atoms, 180 k-points): 5 s on 16 vCPUs (AMD EPYC).", "r²SCAN+rVV10 relaxation (20 atoms, 36 k-points, 8 steps): 26 s on 16 vCPUs (AMD EPYC).", "r²SCAN+rVV10 single point with band energies (20 atoms, 36 k-points, bands at 71 k-points): 10 s on 16 vCPUs (AMD EPYC).", "r²SCAN+rVV10 single point with band energies (20 atoms, 36 k-points, bands at 15 k-points): 10 s on 4 vCPUs (AMD EPYC).", "Together these used 13 vCPU-minutes."]}}